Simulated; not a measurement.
{"formula": "K2Hg3Sn2S8", "space_group": "Aea2", "property": "the band gap in LAK, TASK, mTASK or HLE17, semilocal stand-ins for a hybrid", "method": {"name": "a meta-GGA made for gaps, starting from the crystal as relaxed in r²SCAN+rVV10", "program": "VASP 6.6.1", "settings": {"functional": "HLE17"}, "run_in": "HLE17", "in_general": "Each meta-GGA is self-consistent on the ground state's structure and magnetic order, without spin–orbit coupling. Against measured gaps, our mean signed errors for s–p semiconductors and for insulators over 4.5 eV were: TASK +0.1 and −0.5 eV, mTASK +0.4 and +0.5, LAK −0.2 and −2.4, HLE17 −0.3 and −1.7, and r²SCAN −0.6 and −2.5. All were low for oxides with empty d shells, and TASK averaged −0.7 in oxides and fluorides. VASP gives the levels, and our own scripts find the band edges. Any check in GPAW calls Libxc through a wrapper of our own for LAK and HLE17, and makes some of its PAW files afresh.", "caveats": ["HLE17's authors scaled its exchange and correlation empirically, partly to match semiconductors' measured band gaps, and this crystal may have been among those used."]}, "values": {"band_gap_in_HLE17_in_eV": 1.76, "excess_of_the_least_direct_gap_over_the_band_gap_in_HLE17_in_eV": 0.53}, "structure": {"cell": {"a": 19.596, "b": 9.959, "c": 8.32}, "sites": [["K", "8b", 0.1203, 0.213, 0], ["Hg", "4a", 0, 0, 0.3497], ["Hg", "8b", 0.2448, 0.4648, 0.1837], ["Sn", "8b", 0.1315, 0.2188, 0.5017], ["S", "8b", 0.0275, 0.2308, 0.3432], ["S", "8b", 0.124, 0.0163, 0.6608], ["S", "8b", 0.1331, 0.4212, 0.6614], ["S", "8b", 0.2308, 0.2158, 0.343]], "relaxed_in": "r²SCAN+rVV10", "starting_structure": "a measured one from the Crystallography Open Database"}, "notes_on_the_results": {"notes": ["Band gap in HLE17, by VASP, on the structure that r²SCAN+rVV10 gave: 1.76 eV, indirect, from the zone-boundary point k = (0, 1, 0) to Γ. The least direct gap is 2.29 eV, at Γ. Here k is in the reciprocal axes of the conventional cell.", "Band gap in r²SCAN+rVV10 itself, by our DFT code in the ground state: 1.55 eV, indirect, from the zone-boundary point k = (0, 1, 0) to Γ."]}, "run_times": {"this_calculation": ["VASP, HLE17 ground state and band-edge search (30 atoms, 16 k-points): 46 min on 16 vCPUs (AMD EPYC)."]}}